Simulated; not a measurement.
{"formula": "TaHTeSe", "space_group": "R3m", "property": "relaxed structure and formation energy", "method": {"name": "r²SCAN+rVV10", "program": "dft", "known_error": "On layered crystals in our tests, it missed measured formation enthalpies by 0.08 eV per atom and volumes by 1.9% on average. Its competing phases and elements may have used any of our builds. Put on one zero, their energies agreed within 0.13 meV per atom in nine of ten, but about one magnetic run in fifty ended in another state."}, "notes": ["A learned potential took the relaxation's first steps, and DFT finished it. No distortion of lower symmetry was looked for, except any that an order of spins or orbitals brings, so the crystal may be unstable against one.", "The values with spin–orbit coupling rest on a further run, with no atom moved. All the others leave it out.", "The hull is built from a list of measured and predicted phases of these elements, in the same method. Most of those were relaxed by a learned potential and then loosely by DFT, which in a few left the potential's cell as it was.", "In our tests the cohesive energies of 22 transition metals missed by 0.4 eV per atom on average, and a compound carries its elements' errors in proportion.", "The formation energy leaves out zero-point energy, which matters with so much hydrogen.", "Our list of phases has no other structure of this formula, so none was compared.", "The gap in r²SCAN+rVV10 is typically 20 to 30% too narrow, by our tests.", "With spin–orbit coupling a gap in r²SCAN+rVV10 is usually too narrow, so it needn't be nearer the real one than the gap without."], "values": {"formation_energy_eV_per_atom": -0.659, "energy_above_hull_meV_per_atom": 8, "cohesive_energy_eV_per_atom": 4.63, "band_gap_eV": 1.54, "gap_is_direct": false, "least_direct_gap_eV": 2.02, "density_g_per_cm3": 8.6, "volume_Å3_per_atom": 18.76, "magnetic_order": "none", "formation_energy_with_spin_orbit_eV_per_atom": -0.651, "band_gap_with_spin_orbit_eV": 1.29, "least_direct_gap_with_spin_orbit_eV": 1.9, "dimensions_of_bonding": 2, "is_polar": true, "nearest_neighbours_Å": {"Ta–H": 2.03, "Ta–Se": 2.64, "H–Te": 2.77}, "neighbours": {"Ta": "3 H at 2.03 Å, 3 Se at 2.64 Å and 3 Te at 2.83 Å", "H": "3 Ta at 2.03 Å", "Te": "3 H at 2.77 Å and 3 Ta at 2.83 Å", "Se": "3 Ta at 2.64 Å"}, "shortest_distances_of_other_pairs_Å": {"Ta–Ta": 3.51}, "lowest_mixture_of_other_formulas": [{"formula": "TaHSe2", "space_group": "R3m", "share_of_atoms": 0.5, "formation_energy_eV_per_atom": -0.858, "structure_is_from": "Alexandria"}, {"formula": "TaHTe2", "space_group": "R3m", "share_of_atoms": 0.5, "formation_energy_eV_per_atom": -0.476, "structure_is_from": "Alexandria"}], "energy_above_that_mixture_meV_per_atom": 8}, "structure": {"cell": {"a": 3.508, "c": 21.13}, "sites": [["Ta", "3a", 0, 0, 0], ["H", "3a", 0, 0, 0.3374], ["Te", "3a", 0, 0, 0.7601], ["Se", "3a", 0, 0, 0.5865]], "relaxed_in": "r²SCAN+rVV10", "before_relaxation": {"source": "a calculated one from the Alexandria database", "space_group": "R3m", "cell": {"a": 3.524, "c": 22.189}, "sites": [["Ta", "3a", 0, 0, 0], ["H", "3a", 0, 0, 0.3377], ["Te", "3a", 0, 0, 0.7564], ["Se", "3a", 0, 0, 0.5896]]}}, "notes_on_the_results": {"notes": ["Through its 3 H, 3 Te and 3 Se, Ta shares faces with 6 Ta.", "The strongest bonds, judged by their lengths, form layers, and the shortest contact between those is Te–Se at 3.94 Å.", "The formation energy is relative to bcc Ta, H₂ molecules, trigonal Te and trigonal Se.", "No moments survive from a start with parallel spins.", "The band gap is indirect, from a point near k = (0.02, 0.06, 1.42) to a point near k = (0.19, 0.19, 0). The least direct gap lies at a point near k = (0.17, 0.17, 0). Here k is in the reciprocal axes of the conventional cell."]}, "run_times": {"relaxation_and_ground_state": ["The learned potential PET-MAD, first guess at the structure, which DFT may not use (4 atoms): 14 s on 4 vCPUs (AMD EPYC).", "r²SCAN+rVV10 single point, 2 runs (4 atoms): 7 s (100 k-points) and 10 s (196 k-points, spin-polarised) on 4 vCPUs (Intel Xeon).", "r²SCAN+rVV10 relaxation, 2 runs (4 atoms): 13 s (196 k-points, 7 steps) and 17 s (578 k-points, 4 steps) on 4 vCPUs (Intel Xeon).", "r²SCAN+rVV10 single point with band energies, 4 runs (4 atoms, 196 k-points): from 6 s (bands at 22 k-points) to 12 s (bands at 51 k-points) on 4 vCPUs (Intel Xeon), summing to 38 s.", "r²SCAN+rVV10+SOC single point with band energies (4 atoms, 100 k-points, bands at 12 k-points): 9 s on 4 vCPUs (Intel Xeon).", "r²SCAN+rVV10+SOC single point with band energies (4 atoms, 100 k-points, with a search for the band edges over many further k-points): 4 s on 16 vCPUs (AMD EPYC).", "Together these used 8.3 vCPU-minutes."]}}